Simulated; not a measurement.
{"formula": "Sr3ZnGe2O8", "space_group": "P-3m1", "property": "relaxed structure and formation energy", "method": {"name": "r²SCAN", "program": "dft", "known_error": "On oxides and halides in our tests, it missed measured formation enthalpies by 0.07 eV per atom and volumes by 1% on average. Its competing phases and elements may have used any of our builds. Put on one zero, their energies agreed within 0.13 meV per atom in nine of ten, but about one magnetic run in fifty ended in another state."}, "notes": ["A learned potential took the relaxation's first steps, and DFT finished it. No distortion of lower symmetry was looked for, except any that an order of spins or orbitals brings, so the crystal may be unstable against one.", "The hull is built from a list of measured and predicted phases of these elements, in the same method. Most of those were relaxed by a learned potential and then loosely by DFT, which in a few left the potential's cell as it was.", "A label such as Sr1 counts that element's sites, in the structure's order.", "The formation energy is relative to fcc Sr (ferromagnetic in r²SCAN, unlike the real metal; the moments lower that metal by about 8 meV per Sr atom), hcp Zn, diamond Ge and O₂ molecules.", "Our list of phases has no other structure of this formula, so none was compared.", "The gap in r²SCAN is typically 20 to 30% too narrow, by our tests."], "values": {"formation_energy_eV_per_atom": -2.457, "energy_above_hull_meV_per_atom": 59, "cohesive_energy_eV_per_atom": 5.12, "band_gap_eV": 4.07, "gap_is_direct": false, "least_direct_gap_eV": 4.15, "density_g_per_cm3": 5.25, "volume_Å3_per_atom": 13.6, "magnetic_order": "none", "dimensions_of_bonding": 3, "is_polar": false, "nearest_neighbours_Å": {"Ge–O": 1.71, "Zn–O": 2.08, "Sr–O": 2.29}, "neighbours": {"Sr1": "12 O (6 at 2.75 and 6 at 3.23 Å) [distorted SrO₁₂ icosahedron]", "Sr2": "10 O (1 at 2.29, 6 at 2.80 and 3 at 2.83 Å)", "Zn": "6 O at 2.08 Å [ZnO₆ octahedron, angles 85 to 95°]", "Ge": "4 O (1 at 1.71 and 3 at 1.76 Å) [GeO₄ tetrahedron, angles 104 to 115°]", "O1": "1 Ge at 1.71 Å and 4 Sr (1 at 2.29 and 3 at 3.23 Å)", "O2": "1 Ge at 1.76 Å, 1 Zn at 2.08 Å (Ge–O–Zn 165°) and 4 Sr (1 at 2.75, 2 at 2.80 and 1 at 2.83 Å)"}, "shortest_distances_of_other_pairs_Å": {"Sr–Ge": 3.07, "Sr–Zn": 3.38, "Sr–Sr": 3.81, "Zn–Ge": 3.81}, "lowest_mixture_of_other_formulas": [{"formula": "Sr2GeO4", "space_group": "Pna2_1", "share_of_atoms": 0.5, "formation_energy_eV_per_atom": -2.746, "structure_is_from": "the Materials Project"}, {"formula": "Sr2ZnGe2O7", "space_group": "P-42_1m", "share_of_atoms": 0.429, "formation_energy_eV_per_atom": -2.393, "structure_is_from": "the Materials Project"}, {"formula": "ZnO", "space_group": "P6_3mc", "share_of_atoms": 0.071, "formation_energy_eV_per_atom": -1.636, "structure_is_from": "the Materials Project"}], "energy_above_that_mixture_meV_per_atom": 59}, "structure": {"cell": {"a": 5.578, "c": 7.065}, "sites": [["Sr", "1a", 0, 0, 0], ["Sr", "2d", "1/3", "2/3", 0.3554], ["Zn", "1b", 0, 0, 0.5], ["Ge", "2d", "1/3", "2/3", 0.7893], ["O", "2d", "1/3", "2/3", 0.0308], ["O", "6i", 0.1674, 0.8326, 0.6858]], "relaxed_in": "r²SCAN", "before_relaxation": {"source": "a calculated one from the Alexandria database", "space_group": "P-3m1", "cell": {"a": 5.658, "c": 7.138}, "sites": [["Sr", "1a", 0, 0, 0], ["Sr", "2d", "1/3", "2/3", 0.3534], ["Zn", "1b", 0, 0, 0.5], ["Ge", "2d", "1/3", "2/3", 0.7896], ["O", "2d", "1/3", "2/3", 0.0307], ["O", "6i", 0.1673, 0.8327, 0.6869]]}}, "notes_on_the_results": {"notes": ["Through its 12 O, Sr1 shares faces with 6 Sr and 2 Zn, edges with 6 Sr and 6 Ge, and corners with 6 Sr. Through its 10 O, Sr2 shares faces with 6 Sr, 3 Zn and 1 Ge, edges with 3 Ge, and corners with 9 Sr and 1 Ge. Through its 6 O, Zn shares faces with 8 Sr, and corners with 6 Ge. Through its 4 O, Ge shares a face with 1 Sr, edges with 6 Sr, and corners with 1 Sr and 3 Zn.", "No moments survive from a start with parallel spins.", "The band gap is indirect, from A to Γ. The least direct gap lies at Γ."]}, "run_times": {"relaxation_and_ground_state": ["The learned potential PET-MAD, first guess at the structure, which DFT may not use (14 atoms): 17 s on 4 vCPUs (AMD EPYC).", "r²SCAN single point, 2 runs (14 atoms): 11 s (4×4×4 k-mesh, spin-polarised) and 11 s (288 k-points) on 4 vCPUs (AMD EPYC).", "r²SCAN relaxation (14 atoms, 4×4×4 k-mesh, 5 steps): 14 s on 4 vCPUs (AMD EPYC).", "r²SCAN single point with band energies, 2 runs (14 atoms, 4×4×4 k-mesh): 8 s (bands at 6 k-points) and 13 s (bands at 38 k-points) on 4 vCPUs (AMD EPYC).", "Together these used 4.9 vCPU-minutes."]}}